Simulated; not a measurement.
{"formula": "PbBr2", "space_group": "Pnma", "property": "the formation energy and the cohesive energy", "method": {"name": "the RPA on formation and cohesion, starting from the crystal as relaxed in r²SCAN+rVV10", "program": "VASP 6.6.1", "as_run": ["VASP calculated the energy by the RPA, with exact exchange, on r²SCAN's orbitals, for the structure that r²SCAN+rVV10 relaxed, and moved no atom."], "by_quantity": ["formation energy, cohesive energy: RPA"], "in_general": "Exact exchange plus correlation in the random-phase approximation (RPA), on r²SCAN's orbitals, for the relaxed crystal, its elements and most free atoms, without vibrations. It takes metals and magnets. In our tests it missed 41 measured formation enthalpies by 0.05 eV per atom on average, and r²SCAN by 0.07. Twelve light insulators' cohesive energies were 0.1 to 0.4 eV per atom below the measurements in Goldzak et al. (2022). VASP gives the exchange and correlation energies. In a second check, our DFT code repeats them for the crystal and most elements, but no free atom. Our own scripts combine and extrapolate runs with several cutoffs, k-meshes, boxes and frozen cores.", "caveats": ["The error is judged from the changes with the k-mesh and from tests against a second program. The cohesive energy's error also has an allowance for the free atoms, which is largest, and partly a guess, for an open d shell. Both errors leave out the RPA's own error.", "The RPA's orbitals, r²SCAN's and not PBEsol's, were chosen here partly because they matched measured energies and volumes slightly better, in tests that may have included this crystal."]}, "notes": ["VASP calculated the energy by the RPA, with exact exchange, on r²SCAN's orbitals, for the structure that r²SCAN+rVV10 relaxed, and moved no atom.", "The error is judged from the changes with the k-mesh and from tests against a second program. The cohesive energy's error also has an allowance for the free atoms, which is largest, and partly a guess, for an open d shell. Both errors leave out the RPA's own error. Between two forms of one formula the elements cancel, which usually leaves an error of 0.01 to 0.025 eV per atom. The calculations went as far as 16 k-points for PbBr₂."], "structure": {"cell": {"a": 8.004, "b": 4.725, "c": 9.581}, "sites": [["Pb", "4c", 0.2344, 0.25, 0.0895], ["Br", "4c", 0.0172, 0.25, 0.8384], ["Br", "4c", 0.1419, 0.25, 0.4206]], "relaxed_in": "r²SCAN+rVV10", "starting_structure": "a measured one from the Crystallography Open Database"}, "values": {"formation_energy_by_the_RPA_in_eV_per_atom": -1.05, "cohesive_energy_by_the_RPA_in_eV_per_atom": 2.82}, "notes_on_the_results": {"notes": ["Formation energy by the RPA: −1.05 ± 0.03 eV per atom, from fcc Pb (space group Fm-3m) and solid Br₂ (space group Cmce), whose energies were found beforehand. Solid Pb and Br are as r²SCAN+rVV10 relaxed them.", "r²SCAN+rVV10 itself gives a formation energy of −1.055 eV per atom.", "Cohesive energy by the RPA: 2.82 ± 0.05 eV per atom, from free atoms, without zero-point motion. For comparison, it gives 3.00 for fcc Pb and 1.17 for solid Br₂, in eV per atom.", "r²SCAN+rVV10 itself gives a cohesive energy of 3.08 eV per atom. On the same structure as the RPA, exact exchange alone gives 1.5 eV per atom. All of these leave out spin–orbit coupling, which lowers a free atom of Pb or Br, whose shell is open. That alone would make a measured cohesive energy lower, by up to about 0.58 eV per atom."], "on_the_method": {"uncertainty_of_the_calculation": {"formation energy": "0.03 eV per atom", "cohesive energy": "0.05 eV per atom"}}}, "run_times": {"this_calculation": ["Choice of k-meshes: 2 s on 4 vCPUs (AMD EPYC).", "VASP, r²SCAN ground state, 4 runs (12 atoms): from 21 s (4 k-points) to 4.2 min (432 k-points) on 16 vCPUs, summing to 5.8 min.", "VASP, RPA@r²SCAN total energy with its ground state (12 atoms, 4 k-points, 400 eV cutoff, all bands, 267 eV response cutoff): 97 min on 32 vCPUs (Intel Xeon).", "VASP, EXX@r²SCAN energy with its ground state, 2 runs (12 atoms, 6 k-points): 73 to 81 s each on 16 vCPUs (AMD EPYC).", "VASP, RPA@r²SCAN total energy at reduced cutoffs with its ground state (12 atoms, 4 k-points, 320 eV cutoff, bands to 220 eV, 150 eV response cutoff): 20 min on 16 vCPUs (AMD EPYC).", "VASP, RPA@r²SCAN total energy at reduced cutoffs with its ground state, 2 runs (12 atoms, 320 eV cutoff, bands to 220 eV, 150 eV response cutoff): 28 min (8 k-points) and 61 min (16 k-points) on 32 vCPUs (AMD EPYC).", "Together these used 107 vCPU-hours."]}}